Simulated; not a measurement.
{"formula": "Ni2Rh", "space_group": "P2_1/m", "property": "relaxed structure and formation energy", "method": {"name": "r²SCAN", "program": "dft", "known_error": "On magnetic metals in our tests, it missed measured formation enthalpies by 0.08 eV per atom and volumes by 2% on average. Its competing phases and elements may have used any of our builds. Put on one zero, their energies agreed within 0.13 meV per atom in nine of ten, but about one magnetic run in fifty ended in another state."}, "notes": ["A learned potential took the relaxation's first steps, and DFT finished it. No distortion of lower symmetry was looked for, except any that an order of spins or orbitals brings, so the crystal may be unstable against one.", "The hull is built from a list of measured and predicted phases of these elements, in the same method. Most of those were relaxed by a learned potential and then loosely by DFT, which in a few left the potential's cell as it was.", "In our tests the cohesive energies of 22 transition metals missed by 0.4 eV per atom on average, and a compound carries its elements' errors in proportion.", "The states at the Fermi level are averaged over about 0.1 eV.", "A label such as Ni1 counts that element's sites, in the structure's order.", "The formation energy is relative to ferromagnetic fcc Ni and fcc Rh.", "The calculation leaves out spin–orbit coupling, which is strong on Rh, and can change or remove the moments, and with them the order and any gap.", "r²SCAN can give a metal moments that are too large, or that the real one lacks, and can choose the wrong order."], "structure": {"cell": {"a": 4.395, "b": 2.591, "c": 6.245, "beta": 90.49}, "sites": [["Ni", "2e", 0.0833, 0.25, 0.1677], ["Ni", "2e", 0.7585, 0.25, 0.5064], ["Rh", "2e", 0.4111, 0.25, 0.8245]], "relaxed_in": "r²SCAN", "before_relaxation": {"source": "a calculated one from the Alexandria database", "space_group": "P2_1/m", "cell": {"a": 4.431, "b": 2.627, "c": 6.31, "beta": 90.8}, "sites": [["Ni", "2e", 0.0826, 0.25, 0.1676], ["Ni", "2e", 0.757, 0.25, 0.5062], ["Rh", "2e", 0.4122, 0.25, 0.8257]]}}, "values": {"formation_energy_eV_per_atom": 0.023, "energy_above_hull_meV_per_atom": 24, "cohesive_energy_eV_per_atom": 4.89, "band_gap_eV": 0.0, "states_at_fermi_level_per_eV_per_atom": 0.96, "unenhanced_sommerfeld_coefficient_mJ_per_K2_per_mol_of_atoms": 2.26, "density_g_per_cm3": 10.29, "volume_Å3_per_atom": 11.85, "magnetic_order": "ferromagnetic", "kind_of_order_is_decided_in_this_method": true, "net_moment_μB_per_formula_unit": 2.43, "dimensions_of_bonding": 3, "is_polar": false, "nearest_neighbours_Å": {"Ni–Ni": 2.49, "Ni–Rh": 2.52}, "neighbours": {"Ni1": "7 Ni (2 at 2.51, 3 at 2.56 and 2 at 2.59 Å) and 5 Rh (2 at 2.53, 2 at 2.57 and 1 at 2.59 Å) [cuboctahedron]", "Ni2": "9 Ni at 2.49 to 2.62 Å and 3 Rh (1 at 2.52 and 2 at 2.55 Å) [cuboctahedron]", "Rh": "8 Ni at 2.52 to 2.59 Å and 4 Rh (2 at 2.59 and 2 at 2.66 Å) [cuboctahedron]"}, "lowest_mixture_of_other_formulas": [{"formula": "Ni4Rh", "space_group": "I4/m", "share_of_atoms": 0.833, "formation_energy_eV_per_atom": -0.002, "structure_is_from": "Alexandria"}, {"formula": "Rh", "share_of_atoms": 0.167}], "energy_above_that_mixture_meV_per_atom": 24}, "notes_on_the_results": {"notes": ["Another structure of this formula, one from Alexandria in space group C2/c, lies 21 meV per atom below the crystal. That structure has a formation energy of 0.002 eV per atom and 11.8 Å³ per atom, and is listed with 6 atoms in its primitive cell. On its own mesh of k-points, that structure's gap is zero in r²SCAN."]}, "run_times": {"relaxation_and_ground_state": ["The learned potential PET-OMat, first guess at the structure, which DFT may not use (6 atoms): 7 s on 4 vCPUs (AMD EPYC).", "r²SCAN single point, 12 runs (6 atoms): from 14 s (432 k-points, light settings) to 2.0 min (432 k-points, spin-polarised, light settings) on 4 vCPUs (Intel Xeon), summing to 9.0 min.", "r²SCAN single point, 26 runs (spin-polarised): from 6 s (12 atoms, 216 k-points, light settings) to 48 s (12 atoms, 240 k-points, light settings) on 16 vCPUs (Intel Xeon), summing to 7.4 min.", "r²SCAN relaxation, 5 runs (spin-polarised): from 24 s (6 atoms, 1,200 k-points, 4 steps) to 67 s (12 atoms, 624 k-points, 4 steps) on 16 vCPUs (Intel Xeon), summing to 3.0 min.", "r²SCAN single point with band energies, 2 runs (6 atoms, 1,200 k-points, bands at 390 k-points, spin-polarised): 31 to 33 s each on 16 vCPUs (Intel Xeon).", "Together these used 3.7 vCPU-hours."]}}